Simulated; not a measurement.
{"formula": "YAuAl3", "space_group": "I4mm", "property": "plasma frequency and Fermi velocity", "method": {"name": "r²SCAN", "program": "The DFT code and BoltzTraP2 26.3.1", "known_error": "In our tests on 28 metals, its plasma frequencies missed the measured ones by 13% in the median and were mostly too high, most of all in the magnets Fe and FeSn, at 1.7 and 2.6 times the measured."}, "notes": ["BoltzTraP2 interpolated the bands from 187 irreducible k-points. The sums over the Fermi surface are at 300 K, without spin–orbit coupling. The plasma frequency is Drude's, unscreened. All electrons are taken to have one mean free path λ, which isn't calculated. Correlations that make electrons heavier are left out."], "values": {"plasma_frequency_eV": 4.28, "rms_fermi_velocity_1e5_m_per_s": 7.57, "resistivity_times_mean_free_path_1e-16_ohm_m2": 21.8, "lowest_plasma_frequency_eV": 3.53, "highest_plasma_frequency_eV": 4.61, "resistivity_times_mean_free_path_along_best_axis_1e-16_ohm_m2": 20.1, "resistivity_times_mean_free_path_along_worst_axis_1e-16_ohm_m2": 26.2}, "structure": {"cell": {"a": 4.183, "c": 11.106}, "sites": [["Y", "2a", 0, 0, 0], ["Au", "2a", 0, 0, 0.371], ["Al", "2a", 0, 0, 0.5913], ["Al", "4b", 0, 0.5, 0.24]], "relaxed_in": "r²SCAN", "starting_structure": "a calculated one, made by putting other elements into a structure from the Materials Project or the Crystallography Open Database and relaxing it with the learned potential PET-OMat"}, "ground_state": {"method": "r²SCAN", "program": "dft", "energy_above_hull_meV_per_atom": 0, "magnetic_order": "none"}, "notes_on_the_results": {"notes": ["The plasma frequency is 4.61 eV in the ab plane and 3.53 along c, with a root mean square of 4.28. On their own k-mesh, these sums have 0.24 states per eV and atom at the Fermi level.", "The resistivity times λ is 20.1 × 10⁻¹⁶ Ω m² in the ab plane and 26.2 along c, with a harmonic mean of 21.8."]}, "run_times": {"this_property": ["r²SCAN single point with band energies, 3 runs (5 atoms, 512 k-points): from 17 s (bands at 89 k-points) to 26 s (bands at 320 k-points) on 4 vCPUs (AMD EPYC), summing to 61 s.", "BoltzTraP2, band interpolation and Boltzmann transport, 2 runs (5 atoms, 3 bands): 9 s (89 irreducible k-points) and 9 s (187 irreducible k-points) on 4 vCPUs (AMD EPYC).", "Together these used 5.3 vCPU-minutes."]}}